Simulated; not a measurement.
{"formula": "YPt5Al2", "space_group": "I4/mmm", "property": "optical response and colour of a metal", "method": {"name": "r²SCAN", "program": "dft", "known_error": "In our tests on 21 metals, its reflectance near 633 nm missed the measured one by 4 percentage points in the median, but by 19 to 28 in copper, TiN and AuAl₂, and in an earlier test by 38 in VN."}, "notes": ["The spectrum is that of independent particles, without local fields or spin–orbit coupling. The free electrons' damping isn't calculated, but taken as 0.1 eV. The transitions between bands are smeared by 0.1 eV, and their lifetimes, which would smooth peaks and dips, are left out.", "A reflectance is a flat surface's at normal incidence, and the colour is that of its mirror reflection in daylight. They and ε are means over polarisations. The film is free-standing and has that mean ε, and the sunlight is AM1.5G. The sphere is far smaller than the wavelength, and a value for a range is a mean over photon energy. The dip is the lowest clear local minimum from 390 to 750 nm, and its place is only rough.", "The lowest plasmon is taken as the first energy at which ε₁ rises through zero with an ε₂ under 2, or under 5 if that zero is sharp. The strongest peak of energy loss can lie far higher. Over 8 eV ε₁ often grazes zero, so the plasmon can be many eV wide, and another zero could have counted. Its energy hasn't been tested against measurement."], "values": {"unscreened_plasma_energy_of_free_electrons_eV": 4.13, "least_unscreened_plasma_energy_over_polarisations_eV": 4.05, "polarisation_of_plasmon_and_onset": "none, as they are those of the mean ε", "lowest_plasmon_eV": 16.27, "interband_onset_eV": null, "reflectance_percent": {"450 nm": 55, "550 nm": 52, "633 nm": 50, "650 nm": 50}, "permittivity_at_633_nm": {"ε1": 6.8, "ε2": 20}, "dip_in_reflectance": {"wavelength_nm": 630, "reflectance_percent": 50}, "interband_ε2": {"0.5 eV": 25, "0.75 eV": 25, "1 eV": 22, "1.25 eV": 28, "1.5 eV": 25, "2 eV": 20, "3 eV": 18, "5 eV": 7.8}, "colour_CIELAB": {"L*": 77, "a*": 0, "b*": -2, "C*": 2}, "sunlight_absorbed_by_an_opaque_piece_percent": 46, "daylight_through_a_10_nm_film_percent": 20, "width_of_hyperbolic_range_eV": 0.0, "absorption_of_a_small_sphere_in_water_um2_per_um3": {"400 to 700 nm": 11, "700 to 1350 nm": 4.6}, "mean_interband_ε2_from_800_to_2500_nm": 25}, "structure": {"cell": {"a": 4.095, "c": 15.064}, "sites": [["Y", "2a", 0, 0, 0], ["Pt", "2b", 0, 0, 0.5], ["Pt", "8g", 0, 0.5, 0.1442], ["Al", "4e", 0, 0, 0.2521]], "relaxed_in": "r²SCAN", "starting_structure": "a calculated one from the Materials Cloud three-dimensional crystals database, as copied in the data set Massive Atomic Diversity"}, "ground_state": {"method": "r²SCAN", "program": "dft", "energy_above_hull_meV_per_atom": 0, "magnetic_order": "none"}, "notes_on_the_results": {"notes": ["The free electrons' plasma energy is 4.13 eV (4.0 across c and 4.3 along c). The mean ε₁ first rises through zero at 0.80 eV, but with an ε₂ of 28 that is too damped to count as a plasmon. The lowest zero that is sharp, or has little loss, is the plasmon at 16.27 eV.", "Up to 8 eV, the mean ε₂ of the transitions between bands has a local peak of 28 at 1.3 eV. It is already over 1 at 0.3 eV, the lowest energy that is looked at, so no onset is given. A clear window, in which it stays under 1 just above the plasmon, is looked for only where the plasmon lies under 5 eV.", "At 633 nm, depending on the polarisation, it reflects 47% across c and 56% along c, a contrast of 9 points.", "The absorption of a small sphere of it in water has no strong, clear peak between 0.5 and 5 eV, but rises to 62 μm² per μm³ by 5 eV. The sphere's plasmon needs ε₁ near −3.5 and a small ε₂.", "From 2.26 eV to 3.21 eV, ε₁ is negative for one polarisation and positive for another, and that is the widest of several such stretches. But to count as hyperbolic it has to be larger in size than ε₂ in both, and no such range is 0.05 eV wide. Within that stretch it comes nearest at 2.61 eV, where ε is 5.9 + 23i across c and −5.7 + 22i along c."]}, "run_times": {"this_property": ["r²SCAN single point with independent-particle optics (8 atoms, 512 k-points, 69 empty bands): 8.4 min on 4 vCPUs (AMD EPYC)."]}}